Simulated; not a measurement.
{"formula": "CuMg30FeO32", "space_group": "P4/mmm", "property": "effective masses", "method": {"name": "r²SCAN+U without spin–orbit coupling or phonons, as the bare bands' conductivity masses, averaged over each edge's carriers at 300 K", "program": "The DFT code and BoltzTraP2 26.3.1"}, "notes": ["A carrier's mass is the harmonic mean over directions.", "The distance to the next band is the least at one k-point, among the states within 0.1 eV of the edge.", "A density-of-states mass is that of one band with both spins which would hold as many carriers.", "The moments are held in their order, which a real crystal may have lost at 300 K. Another order, even of nearly the same energy, can halve or double a heavy mass.", "Values are capped at 50 mₑ. A heavier mass is only rough, and the interpolation's noise can make it far too light.", "The calculated cell is nearly 32 copies of a smaller one. That folds the bands, so the next band can be the same one, brought from another wavevector.", "These masses can depend strongly on the U, and with the same U two codes differed by a quarter in one of our tests. Real carriers in such a crystal may hop as small polarons, which are left out.", "The remaining notes are on the crystal's structure and ground state.", "r²SCAN binds monovalent Cu in oxides too weakly against divalent Cu and the metal, by about 0.1 eV for each Cu atom in our test against measurement. So it makes Cu₂O unstable against CuO and Cu, though the real one is stable.", "r²SCAN+U can choose the wrong magnetic order, or give one to a crystal that really has none."], "caution": "Some of these results are doubtful; see the notes after them.", "values": {"electron_mass_mₑ": "over 50", "electron_masses_by_direction_mₑ": {"in the ab plane": "over 50", "along c": "over 50"}, "electron_density_of_states_mass_mₑ": 12, "effective_density_of_conduction_states_at_300_K_per_cm3": 1.1e+21, "distance_to_the_next_conduction_band_of_its_spin_eV": 3.24, "distance_to_the_conduction_bottom_of_the_other_spin_eV": 3.18, "hole_mass_mₑ": "over 50", "hole_masses_by_direction_mₑ": {"in the ab plane": "over 50", "along c": "over 50"}, "hole_density_of_states_mass_mₑ": 13, "effective_density_of_valence_states_at_300_K_per_cm3": 1.2e+21, "distance_to_the_next_valence_band_of_its_spin_eV": 0.62, "distance_to_the_valence_top_of_the_other_spin_eV": 0.3}, "structure": {"cell": {"a": 8.408, "c": 8.449}, "sites": [["Cu", "1a", 0, 0, 0], ["Mg", "1c", 0.5, 0.5, 0], ["Mg", "1d", 0.5, 0.5, 0.5], ["Mg", "2e", 0, 0.5, 0.5], ["Mg", "2f", 0, 0.5, 0], ["Mg", "4j", 0.2494, 0.2494, 0], ["Mg", "4k", 0.2497, 0.2497, 0.5], ["Mg", "8s", 0.2495, 0, 0.251], ["Mg", "8t", 0.2499, 0.5, 0.2502], ["Fe", "1b", 0, 0, 0.5], ["O", "2g", 0, 0, 0.2618], ["O", "2h", 0.5, 0.5, 0.249], ["O", "4i", 0, 0.5, 0.2473], ["O", "4l", 0.247, 0, 0], ["O", "4m", 0.2588, 0, 0.5], ["O", "4n", 0.2492, 0.5, 0], ["O", "4o", 0.2511, 0.5, 0.5], ["O", "8r", 0.2495, 0.2495, 0.2495]], "relaxed_in": "r²SCAN+U (U = 2.5 eV on Fe)", "starting_structure": "a calculated one from the Materials Project"}, "ground_state": {"method": "r²SCAN+U", "program": "dft", "energy_above_hull_meV_per_atom": 20, "magnetic_order": "ferromagnetic", "kind_of_order_is_decided_in_this_method": false}, "notes_on_the_results": {"notes": ["Electrons: 57 mₑ in the ab plane and 15000 along c, with a harmonic mean of 85. Their density-of-states mass, that of one band with both spins which would hold as many carriers as all their valleys do, is 12.3 mₑ. At the edge's own wavevector, the next band of its spin lies 3.38 eV higher. Among the states within 0.1 eV of the edge, that vertical distance falls to about 3.24 eV. The other spin's edge lies about 3.18 eV higher.", "Holes: 160 mₑ in the ab plane and over 100000 along c, with a harmonic mean of 230. Their density-of-states mass, that of one band with both spins which would hold as many carriers as all their valleys do, is 13.3 mₑ. At the edge's own wavevector, the next band of its spin lies 0.92 eV lower. Among the states within 0.1 eV of the edge, that vertical distance falls to about 0.62 eV. The other spin's edge lies about 0.30 eV lower.", "The gap of these bands, 0.11 eV, is well under HSE06's, 1.33, but HSE06 can overstate the gaps of such compounds, so either may be the nearer.", "The real crystal may be a metal, without these band edges.", "The remaining notes are on the crystal's structure and ground state.", "The magnetic order is undecided, since the lowest states are too close to rank with confidence.", "The crystal has moments on Cu, which has no U, and in our tests on such compounds so narrow a gap in r²SCAN+U was typically a seventh of HSE06's."], "on_the_method": {"known_error": "We have no test on magnets or on bands as narrow as its electrons' and holes', whose masses depend strongly on the functional and the U, and whose real carriers often hop as small polarons."}}, "run_times": {"this_property": ["r²SCAN+U single point with band energies, 6 runs (64 atoms, 96 k-points, spin-polarised): from 2.1 min (bands at 18 k-points) to 4.3 min (bands at 160 k-points) on 16 vCPUs, summing to 18 min.", "BoltzTraP2, band interpolation and Boltzmann transport (64 atoms, 3 bands, 71 irreducible k-points): 3 s on 4 vCPUs (Intel Xeon).", "Together these used 4.9 vCPU-hours."]}}